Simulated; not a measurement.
{"formula": "Cu5O4(PO4)2", "space_group": "P-1", "property": "effective masses", "method": {"name": "r²SCAN without spin–orbit coupling or phonons, as the bare bands' conductivity masses, averaged over each edge's carriers at 300 K", "program": "The DFT code and BoltzTraP2 26.3.1"}, "notes": ["A carrier's mass is the harmonic mean over directions.", "The distance to the next band is the least at one k-point, among the states within 0.1 eV of the edge.", "The moments are held in their order, which a real crystal may have lost at 300 K. Another order, even of nearly the same energy, can halve or double a heavy mass.", "The remaining notes are on the crystal's structure and ground state.", "r²SCAN can choose the wrong magnetic order, or give one to a crystal that really has none."], "caution": "Some of these results are doubtful; see the notes after them.", "structure": {"cell": {"a": 4.507, "b": 5.835, "c": 8.142, "alpha": 75.48, "beta": 85.38, "gamma": 85.49}, "sites": [["Cu", "1a", 0, 0, 0], ["Cu", "1b", 0, 0, 0.5], ["Cu", "1c", 0, 0.5, 0], ["Cu", "2i", 0.0575, 0.5439, 0.3287], ["P", "2i", 0.4948, 0.1676, 0.2329], ["O", "2i", 0.1193, 0.2843, 0.8652], ["O", "2i", 0.1569, 0.3173, 0.5198], ["O", "2i", 0.3007, 0.41, 0.1778], ["O", "2i", 0.2761, 0.9737, 0.3005], ["O", "2i", 0.289, 0.7978, 0.6429], ["O", "2i", 0.3436, 0.8475, 0.9374]], "relaxed_in": "r²SCAN", "starting_structure": "a calculated one from the Alexandria database"}, "values": {"electron_mass_mₑ": 5.2, "electron_masses_by_direction_mₑ": {"at 48° from the normal to the bc plane": 3.3, "at 30° from the normal to the ac plane": 5.4, "at 42° from a": 11}, "electron_density_of_states_mass_mₑ": 5.3, "effective_density_of_conduction_states_at_300_K_per_cm3": 3.1e+20, "distance_to_the_next_conduction_band_of_its_spin_eV": 0.02, "hole_mass_mₑ": 3.3, "hole_masses_by_direction_mₑ": {"at 43° from a": 1.2, "at 38° from the normal to the ab plane": 27, "at 15° from b": 46}, "hole_density_of_states_mass_mₑ": 8.0, "effective_density_of_valence_states_at_300_K_per_cm3": 5.7e+20, "distance_to_the_next_valence_band_of_its_spin_eV": 0.12}, "ground_state": {"method": "r²SCAN", "program": "dft", "energy_above_hull_meV_per_atom": 92, "magnetic_order": "antiferromagnetic"}, "notes_on_the_results": {"notes": ["The gap of these bands, 0.45 eV, is well under HSE06's, 1.71, but HSE06 can overstate the gaps of such compounds, so either may be the nearer.", "The real crystal may be a metal, without these band edges.", "The magnetic cell is twice as large as the crystal's primitive cell. That folds the bands, so the next band can be the same one, brought from another wavevector.", "The remaining notes are on the crystal's structure and ground state.", "Without a U, the gap in r²SCAN of a compound with moments on an open d shell can be several times too narrow."], "on_the_method": {"known_error": "We have no test on magnets or on bands as narrow as its electrons' and holes', whose masses depend strongly on the functional, and whose real carriers often hop as small polarons."}}, "run_times": {"this_property": ["r²SCAN single point with band energies, 9 runs (38 atoms, 96 k-points, spin-polarised): from 2.2 min (bands at 151 k-points) to 4.3 min (bands at 160 k-points) on 16 vCPUs, summing to 27 min.", "BoltzTraP2, band interpolation and Boltzmann transport (38 atoms, 16 bands, 601 irreducible k-points): 14 s on 4 vCPUs (AMD EPYC).", "Together these used 7.1 vCPU-hours."]}}